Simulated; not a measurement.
{"material": "In₀.₈₁₂₅Al₀.₁₈₇₅As/Cd₀.₆₈₇₅Mg₀.₃₁₂₅S₀.₆₂₅Te₀.₃₇₅ on CdSe₀.₉₃₇₅Te₀.₀₆₂₅(110)", "family": "junctions between semiconductors of different families", "design": {"substrate": "CdSe0.9375Te0.0625", "face": "110", "first": "In0.8125Al0.1875As", "second": "Cd0.6875Mg0.3125S0.625Te0.375"}, "junction": "In₀.₈₁₂₅Al₀.₁₈₇₅As/Cd₀.₆₈₇₅Mg₀.₃₁₂₅S₀.₆₂₅Te₀.₃₇₅ on CdSe₀.₉₃₇₅Te₀.₀₆₂₅(110)", "substrate": "CdSe0.9375Te0.0625", "face": "110", "method": "VASP. Each layer is strained to the substrate's lattice and relaxed in r²SCAN+rVV10. Its band edges are HSE06's, plus the shift that spin–orbit coupling gives the valence edge in r²SCAN. A superlattice of the two, relaxed in r²SCAN, lines them up. An alloy's conduction edge is the centre of its lowest unfolded valley. Its valence edge comes from the centre of its cell's three top levels, split again by the standard three-band formula, with its parents' calculated splitting under this strain and the cell's own strength of spin–orbit coupling.", "check_against_measurements": {"summary": "Against 14 measured junctions between families, the barrier for holes missed by 0.38 eV on average and by up to 0.75. Ten have germanium or its tin alloy as one side, six of them from one laboratory, and all ten steps came out too large in size. Only two join a III–V to a II–VI, and both came out about 0.2 eV too small. The other two, with silicon and copper chloride, came out 0.6 eV too small, and silicon-rich layers were left out of these rules after that was seen. Ten were measured on (001), where the offset depends on the interface's make-up, and all were calculated on (110). Barriers for electrons missed by 0.34 on average, their changes were no better than predicting none, and the gaps weren't scored.", "properties": {"barrier for holes": {"bar": "missed, with values 0.38 eV off on average against a bar of 0.34, though its error in a change is 0.17 where predicting no change has 0.49", "least_change_taken_as_resolved": "0.65 eV"}}, "failed": {"barrier for electrons": "an error in a change of 0.34 eV, against a bar of 0.17 and 0.33 for predicting no change"}}, "limits": "The atoms are at rest and the interfaces abrupt. Each layer is taken as coherent and uniform, whether or not it could be grown so. This method's gaps are mostly too small, by up to about 0.3 eV in cubic III–V compounds, 0.5 in cubic II–VI ones and 0.9 in ZnO, so it can close a narrow gap that is really open. Real interfaces between families mix and dope each other, which is left out. Against the centre of the top levels in cells of 256 atoms, in r²SCAN without spin–orbit coupling, an alloy's valence edge was mostly within 0.04 eV, but up to 0.12 too low in alloys of very unlike anions, whose highest, partly localised level lay up to 0.18 above it. The small cell also mixes the valleys, so the conduction edge can lie 0.3 eV above the cell's lowest level, and is then uncertain by about 0.1.", "definition": "A barrier is the step in energy that a carrier meets in passing from the first layer into the second, as the mean of the superlattice's two interfaces. For electrons it is the second layer's conduction edge less the first's, and for holes the first layer's valence edge less the second's.", "barriers_eV": {"HSE06": {"electrons": 0.54, "holes": 0.722}, "HSE06 with spin–orbit coupling": {"electrons": 0.54, "holes": 0.669}}, "alignment_as_calculated": "of type I, with both carriers in the first layer, though its smaller barrier is near enough to zero for the method's error to change the type", "first_layer": {"material": "In0.8125Al0.1875As", "cell": "one special quasirandom structure of 32 atoms", "unstrained_a_by_Vegards_law_A": 6.007, "mean_strain_in_plane_percent": 2.23, "strain_along_growth_axis_percent": -1.49, "mean_tensile_stress_in_plane_GPa": 2.7, "mean_bond_lengths_A": {"Al–As": 2.505, "In–As": 2.658}, "band_gap_eV": {"HSE06": 0.448, "HSE06 with spin–orbit coupling": 0.396}, "HSE06_valleys_above_conduction_edge_eV": {"Γ": [0.0], "L": [0.94, 0.94, 1.22, 1.22], "X": [1.57, 1.54, 1.45], "Δ": [1.61, 1.61, 1.57]}, "splitting_of_top_two_valence_bands_from_its_parents_under_this_strain_eV": 0.193, "small_cells_own_highest_level_above_the_valence_edge_eV": 0.006, "structure_before_relaxing": {"cell_A": [[8.685, 0.0, 0.0], [0.0, 12.282, 0.0], [0.0, 0.0, 8.383]], "symbols": ["In", "As", "In", "As", "In", "As", "In", "As", "In", "As", "In", "As", "In", "As", "In", "As", "In", "As", "In", "As", "Al", "As", "Al", "As", "In", "As", "In", "As", "Al", "As", "In", "As"], "positions_A": [[0.0, 0.0, 1.048], [0.0, 1.535, 3.144], [2.171, 3.07, 3.144], [2.171, 4.606, 1.048], [0.0, 0.0, 5.24], [0.0, 1.535, 7.336], [2.171, 3.07, 7.336], [2.171, 4.606, 5.24], [0.0, 6.141, 1.048], [0.0, 7.676, 3.144], [2.171, 9.212, 3.144], [2.171, 10.747, 1.048], [0.0, 6.141, 5.24], [0.0, 7.676, 7.336], [2.171, 9.212, 7.336], [2.171, 10.747, 5.24], [4.342, 0.0, 1.048], [4.342, 1.535, 3.144], [6.514, 3.07, 3.144], [6.514, 4.606, 1.048], [4.342, 0.0, 5.24], [4.342, 1.535, 7.336], [6.514, 3.07, 7.336], [6.514, 4.606, 5.24], [4.342, 6.141, 1.048], [4.342, 7.676, 3.144], [6.514, 9.212, 3.144], [6.514, 10.747, 1.048], [4.342, 6.141, 5.24], [4.342, 7.676, 7.336], [6.514, 9.212, 7.336], [6.514, 10.747, 5.24]]}, "structure_after_relaxing": {"cell_A": [[8.685, 0.0, 0.0], [0.0, 12.282, 0.0], [0.0, 0.0, 8.368]], "symbols": ["In", "As", "In", "As", "In", "As", "In", "As", "In", "As", "In", "As", "In", "As", "In", "As", "In", "As", "In", "As", "Al", "As", "Al", "As", "In", "As", "In", "As", "Al", "As", "In", "As"], "positions_A": [[-0.018, 0.014, 1.02], [0.004, 1.579, 3.147], [2.211, 3.052, 3.178], [2.176, 4.594, 1.048], [-0.016, 0.01, 5.251], [-0.104, 1.67, 7.306], [2.205, 3.05, 7.285], [2.275, 4.711, 5.232], [-0.023, 6.097, 1.03], [-0.007, 7.692, 3.149], [2.21, 9.198, 3.178], [2.178, 10.765, 1.037], [-0.019, 6.096, 5.245], [-0.001, 7.718, 7.311], [2.209, 9.198, 7.285], [2.279, 10.882, 5.244], [4.359, 0.004, 1.024], [4.344, 1.462, 3.234], [6.478, 3.051, 3.173], [6.5, 4.505, 0.949], [4.362, 0.022, 5.25], [4.446, 1.554, 7.224], [6.478, 3.065, 7.285], [6.408, 4.621, 5.327], [4.36, 6.088, 1.032], [4.355, 7.575, 3.238], [6.478, 9.188, 3.178], [6.506, 10.737, 1.046], [4.358, 6.104, 5.248], [4.343, 7.6, 7.224], [6.476, 9.193, 7.283], [6.408, 10.855, 5.231]]}}, "second_layer": {"material": "Cd0.6875Mg0.3125S0.625Te0.375", "cell": "one special quasirandom structure of 32 atoms", "unstrained_a_by_Vegards_law_A": 6.061, "mean_strain_in_plane_percent": 1.32, "strain_along_growth_axis_percent": -1.39, "mean_tensile_stress_in_plane_GPa": 1.3, "mean_bond_lengths_A": {"Cd–S": 2.582, "Cd–Te": 2.799, "Mg–S": 2.493, "Mg–Te": 2.782}, "band_gap_eV": {"HSE06": 1.71, "HSE06 with spin–orbit coupling": 1.605}, "HSE06_valleys_above_conduction_edge_eV": {"Γ": [0.0], "L": [1.47, 1.44, 1.64, 1.69], "X": [1.74, 1.75, 1.69], "Δ": [1.87, 1.87, 1.81]}, "splitting_of_top_two_valence_bands_from_its_parents_under_this_strain_eV": 0.085, "small_cells_own_highest_level_above_the_valence_edge_eV": 0.169, "structure_before_relaxing": {"cell_A": [[8.685, 0.0, 0.0], [0.0, 12.282, 0.0], [0.0, 0.0, 8.504]], "symbols": ["Cd", "Te", "Cd", "Te", "Cd", "S", "Mg", "S", "Mg", "S", "Cd", "S", "Mg", "S", "Cd", "S", "Cd", "Te", "Cd", "Te", "Cd", "S", "Cd", "Te", "Mg", "S", "Cd", "Te", "Cd", "S", "Mg", "S"], "positions_A": [[0.0, 0.0, 1.063], [0.0, 1.535, 3.189], [2.171, 3.07, 3.189], [2.171, 4.606, 1.063], [0.0, 0.0, 5.315], [0.0, 1.535, 7.441], [2.171, 3.07, 7.441], [2.171, 4.606, 5.315], [0.0, 6.141, 1.063], [0.0, 7.676, 3.189], [2.171, 9.212, 3.189], [2.171, 10.747, 1.063], [0.0, 6.141, 5.315], [0.0, 7.676, 7.441], [2.171, 9.212, 7.441], [2.171, 10.747, 5.315], [4.342, 0.0, 1.063], [4.342, 1.535, 3.189], [6.514, 3.07, 3.189], [6.514, 4.606, 1.063], [4.342, 0.0, 5.315], [4.342, 1.535, 7.441], [6.514, 3.07, 7.441], [6.514, 4.606, 5.315], [4.342, 6.141, 1.063], [4.342, 7.676, 3.189], [6.514, 9.212, 3.189], [6.514, 10.747, 1.063], [4.342, 6.141, 5.315], [4.342, 7.676, 7.441], [6.514, 9.212, 7.441], [6.514, 10.747, 5.315]]}, "structure_after_relaxing": {"cell_A": [[8.685, 0.0, 0.0], [0.0, 12.282, 0.0], [0.0, 0.0, 8.452]], "symbols": ["Cd", "Te", "Cd", "Te", "Cd", "S", "Mg", "S", "Mg", "S", "Cd", "S", "Mg", "S", "Cd", "S", "Cd", "Te", "Cd", "Te", "Cd", "S", "Cd", "Te", "Mg", "S", "Cd", "Te", "Cd", "S", "Mg", "S"], "positions_A": [[0.164, -0.063, 0.892], [0.068, 1.454, 3.226], [2.154, 3.34, 3.307], [2.19, 4.756, 0.919], [-0.014, -0.256, 5.441], [0.089, 1.508, 7.326], [2.157, 2.952, 7.189], [2.092, 4.742, 5.428], [0.03, 6.482, 1.045], [0.064, 7.705, 3.227], [2.168, 9.244, 3.189], [2.166, 10.631, 1.016], [0.182, 6.322, 5.306], [0.004, 7.733, 7.343], [2.171, 9.141, 7.395], [2.171, 10.644, 5.341], [4.173, -0.061, 0.897], [4.256, 1.463, 3.233], [6.506, 3.082, 3.126], [6.518, 4.794, 0.959], [4.36, -0.26, 5.441], [4.237, 1.51, 7.324], [6.503, 2.805, 7.387], [6.559, 4.749, 5.34], [4.339, 6.502, 1.07], [4.288, 7.746, 3.214], [6.525, 9.082, 3.319], [6.514, 10.641, 0.981], [4.184, 6.231, 5.329], [4.353, 7.776, 7.401], [6.527, 8.968, 7.233], [6.518, 10.587, 5.4]]}}, "superlattice_before_relaxing": {"cell_A": [[8.685, 0.0, 0.0], [0.0, 12.282, 0.0], [0.0, 0.0, 33.642]], "symbols": ["In", "As", "In", "As", "In", "As", "In", "As", "In", "As", "In", "As", "In", "As", "In", "As", "In", "As", "In", "As", "Al", "As", "Al", "As", "In", "As", "In", "As", "Al", "As", "In", "As", "In", "As", "In", "As", "In", "As", "In", "As", "In", "As", "In", "As", "In", "As", "In", "As", "In", "As", "In", "As", "Al", "As", "Al", "As", "In", "As", "In", "As", "Al", "As", "In", "As", "Cd", "Te", "Cd", "Te", "Cd", "S", "Mg", "S", "Mg", "S", "Cd", "S", "Mg", "S", "Cd", "S", "Cd", "Te", "Cd", "Te", "Cd", "S", "Cd", "Te", "Mg", "S", "Cd", "Te", "Cd", "S", "Mg", "S", "Cd", "Te", "Cd", "Te", "Cd", "S", "Mg", "S", "Mg", "S", "Cd", "S", "Mg", "S", "Cd", "S", "Cd", "Te", "Cd", "Te", "Cd", "S", "Cd", "Te", "Mg", "S", "Cd", "Te", "Cd", "S", "Mg", "S"], "positions_A": [[8.667, 0.014, 1.02], [0.004, 1.579, 3.147], [2.211, 3.052, 3.178], [2.176, 4.594, 1.048], [8.669, 0.01, 5.251], [8.58, 1.67, 7.306], [2.205, 3.05, 7.285], [2.275, 4.711, 5.232], [8.662, 6.097, 1.03], [8.677, 7.692, 3.149], [2.21, 9.198, 3.178], [2.178, 10.765, 1.037], [8.666, 6.096, 5.245], [8.684, 7.718, 7.311], [2.209, 9.198, 7.285], [2.279, 10.882, 5.244], [4.359, 0.004, 1.024], [4.344, 1.462, 3.234], [6.478, 3.051, 3.173], [6.5, 4.505, 0.949], [4.362, 0.022, 5.25], [4.446, 1.554, 7.224], [6.478, 3.065, 7.285], [6.408, 4.621, 5.327], [4.36, 6.088, 1.032], [4.355, 7.575, 3.238], [6.478, 9.188, 3.178], [6.506, 10.737, 1.046], [4.358, 6.104, 5.248], [4.343, 7.6, 7.224], [6.476, 9.193, 7.283], [6.408, 10.855, 5.231], [8.667, 0.014, 9.389], [0.004, 1.579, 11.515], [2.211, 3.052, 11.547], [2.176, 4.594, 9.416], [8.669, 0.01, 13.619], [8.58, 1.67, 15.674], [2.205, 3.05, 15.653], [2.275, 4.711, 13.601], [8.662, 6.097, 9.398], [8.677, 7.692, 11.517], [2.21, 9.198, 11.547], [2.178, 10.765, 9.405], [8.666, 6.096, 13.614], [8.684, 7.718, 15.679], [2.209, 9.198, 15.654], [2.279, 10.882, 13.613], [4.359, 0.004, 9.392], [4.344, 1.462, 11.603], [6.478, 3.051, 11.542], [6.5, 4.505, 9.317], [4.362, 0.022, 13.618], [4.446, 1.554, 15.592], [6.478, 3.065, 15.653], [6.408, 4.621, 13.695], [4.36, 6.088, 9.4], [4.355, 7.575, 11.606], [6.478, 9.188, 11.546], [6.506, 10.737, 9.414], [4.358, 6.104, 13.616], [4.343, 7.6, 15.593], [6.476, 9.193, 15.652], [6.408, 10.855, 13.599], [0.164, 12.219, 17.628], [0.068, 1.454, 19.963], [2.154, 3.34, 20.043], [2.19, 4.756, 17.655], [8.671, 12.026, 22.178], [0.089, 1.508, 24.063], [2.157, 2.952, 23.926], [2.092, 4.742, 22.165], [0.03, 6.482, 17.781], [0.064, 7.705, 19.964], [2.168, 9.244, 19.925], [2.166, 10.631, 17.752], [0.182, 6.322, 22.042], [0.004, 7.733, 24.079], [2.171, 9.141, 24.132], [2.171, 10.644, 22.077], [4.173, 12.221, 17.634], [4.256, 1.463, 19.969], [6.506, 3.082, 19.862], [6.518, 4.794, 17.696], [4.36, 12.022, 22.177], [4.237, 1.51, 24.06], [6.503, 2.805, 24.123], [6.559, 4.749, 22.076], [4.339, 6.502, 17.807], [4.288, 7.746, 19.95], [6.525, 9.082, 20.055], [6.514, 10.641, 17.717], [4.184, 6.231, 22.066], [4.353, 7.776, 24.137], [6.527, 8.968, 23.969], [6.518, 10.587, 22.137], [0.164, 12.219, 26.081], [0.068, 1.454, 28.415], [2.154, 3.34, 28.496], [2.19, 4.756, 26.108], [8.671, 12.026, 30.63], [0.089, 1.508, 32.515], [2.157, 2.952, 32.378], [2.092, 4.742, 30.617], [0.03, 6.482, 26.234], [0.064, 7.705, 28.416], [2.168, 9.244, 28.378], [2.166, 10.631, 26.205], [0.182, 6.322, 30.495], [0.004, 7.733, 32.532], [2.171, 9.141, 32.584], [2.171, 10.644, 30.53], [4.173, 12.221, 26.086], [4.256, 1.463, 28.422], [6.506, 3.082, 28.315], [6.518, 4.794, 26.148], [4.36, 12.022, 30.63], [4.237, 1.51, 32.513], [6.503, 2.805, 32.576], [6.559, 4.749, 30.529], [4.339, 6.502, 26.259], [4.288, 7.746, 28.403], [6.525, 9.082, 28.508], [6.514, 10.641, 26.17], [4.184, 6.231, 30.518], [4.353, 7.776, 32.59], [6.527, 8.968, 32.422], [6.518, 10.587, 30.589]]}, "superlattice_after_relaxing": {"cell_A": [[8.685, 0.0, 0.0], [0.0, 12.282, 0.0], [0.0, 0.0, 33.642]], "symbols": ["In", "As", "In", "As", "In", "As", "In", "As", "In", "As", "In", "As", "In", "As", "In", "As", "In", "As", "In", "As", "Al", "As", "Al", "As", "In", "As", "In", "As", "Al", "As", "In", "As", "In", "As", "In", "As", "In", "As", "In", "As", "In", "As", "In", "As", "In", "As", "In", "As", "In", "As", "In", "As", "Al", "As", "Al", "As", "In", "As", "In", "As", "Al", "As", "In", "As", "Cd", "Te", "Cd", "Te", "Cd", "S", "Mg", "S", "Mg", "S", "Cd", "S", "Mg", "S", "Cd", "S", "Cd", "Te", "Cd", "Te", "Cd", "S", "Cd", "Te", "Mg", "S", "Cd", "Te", "Cd", "S", "Mg", "S", "Cd", "Te", "Cd", "Te", "Cd", "S", "Mg", "S", "Mg", "S", "Cd", "S", "Mg", "S", "Cd", "S", "Cd", "Te", "Cd", "Te", "Cd", "S", "Cd", "Te", "Mg", "S", "Cd", "Te", "Cd", "S", "Mg", "S"], "positions_A": [[8.671, -0.019, 1.084], [0.001, 1.691, 3.082], [2.214, 3.179, 3.057], [2.184, 4.587, 0.833], [8.668, 0.108, 5.183], [8.577, 1.759, 7.245], [2.201, 3.14, 7.211], [2.273, 4.797, 5.151], [8.714, 6.105, 1.018], [8.678, 7.793, 3.066], [2.213, 9.283, 3.167], [2.172, 10.781, 1.005], [8.665, 6.191, 5.172], [8.685, 7.803, 7.251], [2.205, 9.288, 7.251], [2.277, 10.979, 5.219], [4.355, -0.031, 1.09], [4.343, 1.565, 3.189], [6.475, 3.168, 3.196], [6.511, 4.627, 1.02], [4.361, 0.116, 5.198], [4.446, 1.646, 7.169], [6.478, 3.154, 7.258], [6.405, 4.725, 5.335], [4.322, 6.107, 1.053], [4.357, 7.674, 3.196], [6.475, 9.313, 3.063], [6.513, 10.75, 0.855], [4.353, 6.197, 5.202], [4.337, 7.693, 7.176], [6.477, 9.278, 7.207], [6.407, 10.943, 5.154], [8.665, 0.094, 9.32], [-0.0, 1.664, 11.437], [2.206, 3.139, 11.468], [2.173, 4.687, 9.343], [8.667, 0.107, 13.545], [8.591, 1.726, 15.618], [2.203, 3.069, 15.486], [2.27, 4.809, 13.524], [8.662, 6.194, 9.356], [8.674, 7.766, 11.501], [2.205, 9.275, 11.52], [2.175, 10.844, 9.376], [8.668, 6.195, 13.637], [8.691, 7.779, 15.733], [2.205, 9.22, 15.54], [2.274, 10.983, 13.581], [4.355, 0.081, 9.323], [4.342, 1.55, 11.519], [6.478, 3.14, 11.469], [6.5, 4.605, 9.271], [4.355, 0.116, 13.531], [4.435, 1.602, 15.506], [6.477, 3.071, 15.472], [6.407, 4.71, 13.612], [4.356, 6.181, 9.353], [4.355, 7.658, 11.567], [6.48, 9.273, 11.479], [6.504, 10.817, 9.342], [4.349, 6.198, 13.594], [4.32, 7.635, 15.598], [6.467, 9.146, 15.443], [6.405, 10.953, 13.529], [0.153, 12.243, 17.555], [0.069, 1.32, 20.014], [2.144, 3.184, 20.181], [2.171, 4.718, 17.849], [8.673, 11.937, 22.256], [0.094, 1.438, 24.124], [2.163, 2.87, 24.02], [2.107, 4.651, 22.256], [-0.015, 6.416, 17.946], [0.067, 7.628, 20.09], [2.169, 9.189, 19.909], [2.177, 10.61, 17.723], [0.202, 6.218, 22.141], [-0.006, 7.649, 24.145], [2.169, 9.063, 24.166], [2.172, 10.551, 22.096], [4.185, 12.252, 17.55], [4.247, 1.346, 20.004], [6.508, 2.931, 19.835], [6.505, 4.644, 17.628], [4.354, 11.944, 22.24], [4.241, 1.44, 24.119], [6.508, 2.75, 24.136], [6.572, 4.649, 22.032], [4.351, 6.413, 17.896], [4.29, 7.667, 20.008], [6.526, 8.995, 20.132], [6.505, 10.637, 17.849], [4.199, 6.142, 22.125], [4.355, 7.69, 24.187], [6.521, 8.889, 24.032], [6.512, 10.506, 22.207], [0.157, 12.157, 26.154], [0.064, 1.376, 28.499], [2.158, 3.252, 28.563], [2.177, 4.675, 26.18], [8.678, 11.929, 30.709], [0.073, 1.437, 32.595], [2.163, 2.902, 32.473], [2.112, 4.669, 30.674], [0.021, 6.402, 26.29], [0.068, 7.627, 28.45], [2.172, 9.171, 28.391], [2.169, 10.57, 26.226], [0.202, 6.232, 30.504], [-0.019, 7.629, 32.541], [2.16, 9.087, 32.666], [2.177, 10.543, 30.546], [4.184, 12.159, 26.16], [4.265, 1.384, 28.512], [6.508, 3.017, 28.381], [6.513, 4.71, 26.187], [4.357, 11.936, 30.727], [4.269, 1.452, 32.617], [6.517, 2.831, 32.733], [6.575, 4.683, 30.597], [4.328, 6.407, 26.295], [4.291, 7.665, 28.42], [6.526, 9.002, 28.565], [6.516, 10.564, 26.226], [4.204, 6.166, 30.534], [4.372, 7.681, 32.638], [6.53, 8.977, 32.571], [6.516, 10.494, 30.649]]}, "run_times": ["r²SCAN+rVV10 relaxation of a strained layer in VASP, 2 runs (32 atoms): 1,725 to 4,610 s each on 16 vCPUs (AMD EPYC).", "r²SCAN and HSE06 levels of a strained layer in VASP, 2 runs (32 atoms): 1,787 to 2,258 s each on 16 vCPUs (AMD EPYC).", "r²SCAN levels of a strained layer, without and with spin–orbit coupling, in VASP, 2 runs (32 atoms): 817 to 1,083 s each on 16 vCPUs (Intel Xeon).", "r²SCAN relaxation of the superlattice in VASP (128 atoms): 2,213 s on 60 vCPUs (Intel Xeon)."]}